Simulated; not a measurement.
{"formula": "Ba3MgW2O9", "space_group": "C2", "property": "refractive index and optical absorption", "method": {"name": "r²SCAN+U by independent particles, moved to HSE06's gap, without excitons, local fields, phonons or spin–orbit coupling", "program": "dft", "known_error": "We have no test on magnets, and in our tests on 54 other crystals with direct gaps over 1.2 eV, it missed the refractive index measured below the gap by 3% on average."}, "notes": ["Those differ slightly, which adds to the error of any difference between the runs, and can by itself fail a check.", "In a magnet one shift for all transitions is crude, and those within an ion's own shell, which colour many such crystals, are missing. If p, d or f levels of W form a band edge, spin–orbit coupling mixes them, which can brighten a weak or forbidden transition, though not one that parity forbids.", "Spin–orbit coupling, which is left out, may change the gap and this spectrum.", "The onsets share the error of HSE06's gap. In our one test on a magnet of a 4d or 5d metal HSE06's gap was about 2 eV wider than the measured one, and in 44 magnetic insulators of 3d metals it missed by 0.7 eV on average.", "The remaining notes are on the crystal's structure and ground state.", "The gap in r²SCAN+U may be too narrow, but a U on Mo or W can also open a gap in a crystal that is really a metal.", "The magnetic orders were compared without spin–orbit coupling, which is strong on W, and can change which is lowest.", "r²SCAN+U can choose the wrong magnetic order, or give one to a crystal that really has none.", "A U can give moments to a compound with one d electron that really has none, as it does the metal SrVO₃, and VO₂, whose ions really pair.", "With a U, an order of the d orbitals can distort a crystal far more than it really does."], "caution": "Some of these results are doubtful; see the notes after them.", "values": {"refractive_index_at_long_wavelengths": 2.36, "electronic_permittivity": 5.59, "refractive_index_at_589_nm": 1.98, "refractive_index_at_589_nm_by_polarisation": {"along b": 1.7, "at 38° from c": 1.72, "at 37° from a": 2.42}, "birefringence_at_long_wavelengths": 0.023, "birefringence_at_589_nm": 0.722, "abbe_number": null, "onset_of_direct_absorption_at_1_per_μm_eV": 1.57, "onset_above_band_gap_eV": 0.76, "onset_of_direct_absorption_at_10_per_μm_eV": 1.67, "direct_absorption_at_589_nm_per_μm": 0.31, "efficiency_of_an_ideal_solar_cell_0.5_μm_thick_by_direct_absorption_percent": 11.9}, "structure": {"cell": {"a": 10.052, "b": 5.722, "c": 7.056, "beta": 90.91}, "sites": [["Ba", "2a", 0, 0, 0], ["Ba", "4c", 0.1667, 0.4935, 0.3391], ["Mg", "2b", 0, 0.9993, 0.5], ["W", "4c", 0.1658, 0.4955, 0.8272], ["O", "2a", 0, 0.4971, 0], ["O", "4c", 0.0864, 0.2503, 0.6745], ["O", "4c", 0.0872, 0.7345, 0.6806], ["O", "4c", 0.1725, 0.9902, 0.3271], ["O", "4c", 0.2472, 0.2667, 0.0014]], "relaxed_in": "r²SCAN+U (U = 3 eV on W)", "starting_structure": "a calculated one from the Alexandria database"}, "ground_state": {"method": "r²SCAN+U", "program": "dft", "energy_above_hull_meV_per_atom": 43, "magnetic_order": "antiferromagnetic"}, "notes_on_the_results": {"notes": ["Every transition is moved down by 0.10 eV, which makes the least direct gap 0.86 eV, as in HSE06. The band gap in HSE06 is 0.81 eV, and without phonons nothing is absorbed between the two.", "The transition across r²SCAN+U's least direct gap is forbidden or nearly so: its Kane energy 2|p|²/m is under 0.01 eV. No transition at that point up to 3.0 eV higher has a mean Kane energy of 1 eV.", "Direct absorption that is under 1 per μm, but can still matter in a thick piece, begins at the least direct gap of 0.86 eV.", "The polarisations' onsets lie close together: their spread, from where one reaches 1 per μm to where all do, is 0.07 eV.", "Up to 8 eV, the mean ε₂, smoothed, has peaks of 5.9 at 1.8 eV, 1.8 at 2.4 eV, 0.29 at 3.1 eV and 4.8 at 5.4 eV.", "Light of 589 nm lies above the direct gap, so the index there is the real part of a complex one, which we haven't tested and which can change fast with the wavelength. The mean index rises by 0.0896 from 656 to 486 nm, for an Abbe number of 11.1, which doesn't count, since the crystal absorbs at or near those wavelengths.", "Sunlight (AM1.5G) offers 53.8 mA/cm² above the band gap of 0.81 eV, of which a film 500 nm thick on a mirror, with no reflection at its front, absorbs 25.4 by direct transitions. With only the radiative loss of a perfect absorber with that gap, a film's efficiency would be 11.9%.", "HSE06 can hold up moments and open a false gap in a compound of a 4d or 5d metal that is really a metal, as many ruthenates and molybdates are.", "The remaining notes are on the crystal's structure and ground state.", "The crystal's relaxation began in space group P-3m1 with 15 atoms in the primitive cell, and didn't keep that symmetry.", "The lowest calculated mixture of competing phases rests on the fitted energy of W, with which that metal's compounds are usually off by 0.1 eV for each of its atoms, and seldom by over 0.3. Alloys and other metal-rich compounds of W are left out in r²SCAN+U, and one of them might lower the mixture."]}, "run_times": {"this_property": ["HSE06 single point with band energies (30 atoms, 18 k-points, bands at 9 k-points, spin-polarised): 4.0 min on 16 vCPUs (AMD EPYC).", "PBEsol+U single point, 2 runs (30 atoms, 8 k-points, spin-polarised): 15 to 24 s each on 4 vCPUs (AMD EPYC).", "PBEsol+U search for the lowest filling of the orbitals (30 atoms, 8 k-points, spin-polarised, light settings): 2.8 min on 4 vCPUs (AMD EPYC).", "HSE06 single point with band energies (30 atoms, 18 k-points, bands at 9 k-points, spin-polarised): 12 min on 16 vCPUs (AMD EPYC).", "r²SCAN+U single point with independent-particle optics, 2 runs (30 atoms, 120 k-points, spin-polarised): 4.2 min (1 k-point for the optics, 89 empty bands) and 2.0 h (138 empty bands) on 16 vCPUs (AMD EPYC).", "Together these used 38 vCPU-hours."]}}